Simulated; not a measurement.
{"formula": "Sr3Ni4P4", "space_group": "Immm", "property": "orbital make-up of the electronic states", "method": {"name": "r²SCAN, with Löwdin's projections of the states", "program": "our DFT code", "known_error": "In our tests on 61 crystals, our DFT code and VASP agreed within 0.05 eV on a centre and 1 point on a share nine times in ten, but another choice of orbitals often changes a share by 10 to 60% of itself, and typically moves a centre by 0.1 eV, or by 0.3 for an early metal's d and 0.7 for a metal's p."}, "notes": ["Our DFT code projects the states on free atoms' orbitals, made orthogonal by Löwdin's method, and our own script averages over energy, so counts and shares are approximate.", "A shell's centre is the mean energy of the middle 80% of its filled states, over all its element's atoms, and its marks are the means around their 10% and 90% points. Its count includes its share of the bonds, so a formally empty shell has one too.", "Energies are from the Fermi level, and states are counted down to −12 eV, or −17 for P 3p. A shell may have gaps between its marks, so its centre is a mean and needn't be a level. Weight in a distant band can pull a mark far out, and the centre too.", "Densities of states are of both spins, and are converged to about 5%, except beside narrow peaks and in dips. Those at the Fermi level are averaged over about 0.1 eV, so beside a steep edge they take in its tail.", "The rest of the states lies in shells that aren't named, such as most elements' outer s, or in no orbital, as between the atoms. Most metals' empty p shells aren't projected on, so their neighbours' counts and shares take in part of that weight.", "The empty d shell of Sr is projected on for the shares, and not for the counts.", "The d shell of Sr is wide enough to take in part of the neighbours' states, so its weight at the Fermi level can be too high."], "structure": {"cell": {"a": 3.979, "b": 4.24, "c": 22.834}, "sites": [["Sr", "2a", 0, 0, 0], ["Sr", "4j", 0.5, 0, 0.149], ["Ni", "4i", 0, 0, 0.2499], ["Ni", "4j", 0.5, 0, 0.4007], ["P", "4i", 0, 0, 0.4464], ["P", "4j", 0.5, 0, 0.3006]], "relaxed_in": "r²SCAN", "starting_structure": "a calculated one from the Alexandria database"}, "values": {"filled_shells": {"Ni 3d": {"electrons_per_atom": 9.0, "centre_eV": -1.86, "lower_mark_eV": -3.7, "upper_mark_eV": -0.7}, "P 3p": {"electrons_per_atom": 4.2, "centre_eV": -3.72, "lower_mark_eV": -5.5, "upper_mark_eV": -0.8}}, "states_at_the_fermi_level_per_eV_per_atom": 0.57, "mean_states_per_eV_per_atom_in_ranges_from_the_fermi_level": {"−1.5 to 0 eV": 0.92, "−0.3 to 0 eV": 0.62, "0 to 0.3 eV": 0.51, "0 to 1.5 eV": 0.34}, "shares_at_the_fermi_level_percent": {"Ni 3d": 52, "P 3p": 26, "Sr 4d": 14, "the rest": 8}, "states_at_the_fermi_level_per_eV_per_atom_of_its_element": {"Sr 4d": 0.29, "Ni 3d": 0.82, "P 3p": 0.41}}, "ground_state": {"method": "r²SCAN", "program": "our DFT code", "energy_above_hull_meV_per_atom": 79, "magnetic_order": "none"}, "notes_on_the_results": {"notes": ["Within 1.5 eV of the Fermi level the density of states, per eV and atom and averaged over about 0.1 eV, is highest (2.00) at the lower end of that range. Within 1.5 eV of the Fermi level it is lowest (0.20) at +0.95 eV."]}, "run_times": {"this_property": ["Our DFT code, r²SCAN single point with density of states, 2 runs (11 atoms, 9×9×9 k-mesh, 17×17×17 k-mesh for the density of states): 1.7 to 1.8 min each on 16 vCPUs (Intel Xeon).", "Of these, the runs added for the analysis of the shells (methods run: r²SCAN) used 29 vCPU-minutes.", "Of these, the runs added for the analysis of the Fermi level (methods run: r²SCAN) used 27 vCPU-minutes.", "A calculation may also rest on runs that weren't added for it."]}}